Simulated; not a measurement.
{"formula": "Co6Al5Ge", "space_group": "Cmmm", "property": "vacancy", "of": {"defect": "Al vacancy", "site": ["Al", "2b", 0.5, 0, 0], "ends_as": "Co on Al's site beside a vacancy of Co", "charge": 0}, "method": {"name": "r²SCAN supercell, relaxed in a fixed cell", "program": "dft", "known_error": "In 25 pure metals the vacancy's energy was 0.3 eV from the measured one on average and up to 1.1 eV off; no alloy or metallic compound was checked, and of magnetic compounds only two oxides, whose O vacancies were 0.3 and 0.9 eV too high."}, "notes": ["It is in an antiferromagnetic supercell of 96 atoms that repeats every 10.3 Å.", "In the compound the chemical potential of Al is at most its element's, and wherever it is lower, the vacancy costs less by as much.", "An element's sites are numbered in the order in which the structure lists them.", "The remaining notes are on the crystal's structure and ground state.", "r²SCAN puts the magnetic metals Cr, Fe and Co too low in energy beside many of their compounds, so one that has been made can seem unstable, most of all where that element is among its competing phases.", "r²SCAN can give a metal moments that are too large, or that the real one lacks, and can choose the wrong order."], "caution": "The crystal's structure or ground state is in some doubt; see the notes after the results.", "structure": {"cell": {"a": 3.999, "b": 12, "c": 5.723}, "sites": [["Co", "4k", 0, 0, 0.2547], ["Co", "8n", 0, 0.3354, 0.2516], ["Al", "2b", 0.5, 0, 0], ["Al", "4i", 0, 0.1671, 0], ["Al", "4j", 0, 0.1699, 0.5], ["Ge", "2c", 0.5, 0, 0.5]], "relaxed_in": "r²SCAN", "starting_structure": "a calculated one from the Alexandria database"}, "values": {"formation_energy_with_its_atom_put_in_its_element_eV": 2.62, "the_same_with_no_atom_moved_eV": 3.27, "element_as": "fcc Al (space group Fm-3m)", "change_of_net_moment_muB": 1.7}, "ground_state": {"method": "r²SCAN", "program": "dft", "energy_above_hull_meV_per_atom": 9, "magnetic_order": "antiferromagnetic"}, "notes_on_the_results": {"notes": ["Of the sites that DFT relaxed, the cheapest is Al1.", "Relaxing moves the nearest atoms: 8 Co by between 2.33 Å inwards and 0.01 Å outwards; 4 Al by 0.02 Å inwards on average; 2 Ge by 0.03 Å inwards on average. One Co atom moves into the empty site and leaves its own, so the defect is an antisite beside a vacancy of Co. The distances that shorten by 0.4 Å or more, to under 3.6 Å, are 2 Co–Co from 2.86 to 2.41 Å, 2 Co–Co from 4.04 to 2.49 Å, 1 Co–Co from 3.95 to 2.48 Å, 1 Co–Co from 4.89 to 2.53 Å, 2 Al–Co from 4.68 to 2.89 Å and 1 Co–Ge from 4.73 to 2.92 Å.", "A learned potential (PET-OMat) gave DFT its first guesses. It also pushed the atoms around this vacancy to look for other minima, and the lowest that it reached in that way led DFT to the form that counts. Such a search can miss a still lower one. Also relaxed: Al3 from a pushed guess, 0.01 eV higher (its largest move is Co's 2.36 Å and its shortest new contact is Co–Co at 2.40 Å); Al2 from a pushed guess, 0.17 eV higher (its largest move is Co's 2.38 Å and its shortest new contact is Co–Co at 2.42 Å); Al3 from its first guess, 0.50 eV higher (its largest move is Ge's 0.08 Å); Al1 from its first guess, 0.54 eV higher; Al2 from its first guess, 1.10 eV higher. Part of that comparison is only on the relaxation's coarser k-points.", "The remaining notes are on the crystal's structure and ground state.", "In its magnetic order, a distortion strains the crystal by up to 1.3%, which is averaged out in the structure that is given."]}, "run_times": {"this_property": ["The learned potential PET-OMat, relaxations of a supercell with a vacancy (95 atoms, 3 defect positions): 35 s on 16 vCPUs (AMD EPYC).", "r²SCAN relaxation in a fixed cell, 7 runs (18 k-points, spin-polarised): from 2.2 min (95 atoms, 3 steps) to 15 min (95 atoms, 5 steps) on 16 vCPUs, summing to 46 min.", "r²SCAN single point, 5 runs (spin-polarised): from 11 s (24 atoms, 72 k-points) to 7.6 min (95 atoms, 18 k-points) on 16 vCPUs, summing to 21 min.", "r²SCAN single point, 2 runs (95 atoms, 144 k-points, spin-polarised): 6.6 to 15 min each on 32 vCPUs.", "Together these used 29 vCPU-hours.", "Its runs, timed or not, include those on the perfect crystal, but not any shared ones behind its element's energy."]}}